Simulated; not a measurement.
{"formula": "Sc3O", "space_group": "P6_3/mcm", "property": "surface energy and work function", "of": {"face": "(1 0 -1 0)", "terminations": ["ScO, with Sc at 1.54 Å beneath it as cut", "Sc, with Sc at 1.80 Å beneath it as cut"]}, "method": {"name": "r²SCAN on a slab", "program": "dft", "known_error": "In our r²SCAN tests, work functions were 0.2 eV too low on average and up to 0.7 (37 faces of 16 crystals), and five elements' mean surface energies within 21% of measurement; compounds' are untested."}, "notes": ["The surface stress is rough: in our test on one face of a metal, it went from 0.8 to 1.9 N/m with the mesh and the thickness.", "The cut breaks 40.0 Sc–Sc (3.09 to 3.34 Å) and 13.3 Sc–O (2.22 Å) bonds per nm², for the two new faces together.", "The slab's two sides differ, so its energy and stress are their means, and any pair of numbers is in the order of the terminations.", "The slab is bare and stoichiometric. A learned potential (PET-OMat) chose its cut and starting positions, from which r²SCAN relaxed it, with its middle held. A reconstruction may have been missed, and no other thickness was tried."], "values": {"mean_surface_energy_J_per_m2": 1.38, "work_function_eV": [3.03, 3.07], "mean_tensile_surface_stress_averaged_over_directions_N_per_m": 1.4, "outer_atoms_move_out_from_slab_middle_A": [{"Sc": 0.12, "O": -0.2}, {"Sc": -0.03}]}, "structure": {"cell": {"a": 5.641, "c": 5.319}, "sites": [["Sc", "6g", 0.3161, 0, 0.25], ["O", "2b", 0, 0, 0]], "relaxed_in": "r²SCAN", "starting_structure": "a calculated one from the Alexandria database", "slab": {"atoms": 24, "thickness_A": 14.7, "surface_cell": {"a": 5.32, "b": 5.64, "gamma": 90.0}}}, "ground_state": {"method": "r²SCAN", "program": "dft", "energy_above_hull_meV_per_atom": 32, "magnetic_order": "none"}, "notes_on_the_results": {"notes": ["Another cut of this face gives 1.47 J/m²."]}, "run_times": {"this_property": ["The learned potential PET-OMat, first guess at the structure, which DFT may not use (8 atoms): 8 s on 4 vCPUs (AMD EPYC).", "The learned potential PET-OMat, screening and relaxations of candidate slabs, 3 runs (at most 112 atoms): from 29 s (1 face) to 2.4 min (13 faces) on 16 vCPUs (Intel Xeon), summing to 3.6 min.", "r²SCAN relaxation in a fixed cell, 6 runs (cell with vacuum): from 21 s (24 atoms, 49 k-points, 5 steps) to 3.1 min (80 atoms, 15 k-points, 6 steps) on 16 vCPUs, summing to 7.0 min.", "r²SCAN single point, 8 runs: from 22 s (24 atoms, 110 k-points, cell with vacuum) to 4.7 min (80 atoms, 28 k-points, cell with vacuum) on 16 vCPUs, summing to 10 min.", "r²SCAN single point, 3 runs (8 atoms): from 14 s (1,300 k-points) to 44 s (1,540 k-points) on 4 vCPUs (AMD EPYC), summing to 96 s.", "Together these used 5.7 vCPU-hours.", "These runs were for 6 cuts of its faces together."]}}